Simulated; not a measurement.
{"formula": "RbAgMnTe2", "space_group": "Cmme", "property": "magnetic ground state among collinear orders", "method": {"name": "r²SCAN+rVV10", "program": "dft", "known_error": "On insulators without a U in our tests, it told rightly whether a magnet has a net moment or is an antiferromagnet in 124 of 135, missed measured ordered moments by 0.4 μB on average, and gave an order to 9 of 22 that really have none. Its competing phases and elements may have used any of our builds. Put on one zero, their energies agreed within 0.13 meV per atom in nine of ten, but about one magnetic run in fifty ended in another state."}, "notes": ["The moments are spins alone, and a site's is that within a sphere whose radius is about 0.4 of its atom's shortest bond.", "The values with spin–orbit coupling rest on a further run, with no atom moved and the spins started along c. All the others leave it out.", "Without a U, the gap in r²SCAN+rVV10 of a compound with moments on an open d shell can be several times too narrow."], "caution": "Some of these results are doubtful; see the notes after them.", "values": {"magnetic_order": "antiferromagnetic", "kind_of_order_is_decided_in_this_method": true, "net_moment_μB_per_formula_unit": 0.0, "site_moments_μB": {"Mn": [4.26, -4.26]}, "with_spin_orbit": {"sizes_of_spin_moments_μB": {"Mn": 4.26}}, "without_it_on_the_same_k_points": {"sizes_of_spin_moments_μB": {"Mn": 4.26}}, "list_of_orders": [{"order": "the ground state's order (spins opposed in all of the Mn–Mn pairs at 3.19 Å, all at 6.69 Å and all at 7.64 Å)", "energy_meV_per_magnetic_atom": -173}, {"order": "spins opposed in all of the Mn–Mn pairs at 3.19 Å, all at 6.69 Å and none at 7.64 Å", "energy_meV_per_magnetic_atom": -170}, {"order": "spins opposed in all of the Mn–Mn pairs at 3.19 Å, none at 6.69 Å and all at 7.64 Å", "energy_meV_per_magnetic_atom": -169}, {"order": "spins opposed in all of the Mn–Mn pairs at 3.19 Å, none at 6.69 Å and none at 7.64 Å", "energy_meV_per_magnetic_atom": -166}, {"order": "parallel spins", "energy_meV_per_magnetic_atom": 0}]}, "structure": {"cell": {"a": 6.238, "b": 15.231, "c": 6.741}, "sites": [["Rb", "4g", 0, 0.25, 0.2316], ["Ag", "4c", 0, 0, 0], ["Mn", "4b", 0.25, 0, 0.5], ["Te", "8m", 0, 0.1151, 0.7091]], "relaxed_in": "r²SCAN+rVV10", "starting_structure": "a calculated one from the Alexandria database"}, "ground_state": {"method": "r²SCAN+rVV10", "program": "dft", "energy_above_hull_meV_per_atom": 41}, "notes_on_the_results": {"notes": ["By their coarse meshes of k-points, the list's energies can be several meV off.", "Spins are opposed in all of the Mn–Mn pairs at 3.12 Å.", "This is the lowest state found from ten collinear starts. The list's distances and energies, per Mn, are from rougher runs with fewer k-points, on the structure relaxed from parallel spins. With the two compared states relaxed and with the full k-points, this state lies 187 meV per Mn below parallel spins. The list leaves out further states, from −88 up."]}}